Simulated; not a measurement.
{"formula": "UFe4Al8", "space_group": "I4/mmm", "property": "phonon spectrum", "method": {"name": "harmonic phonons by finite displacements in r²SCAN", "program": "The DFT code for the forces and phonopy 4.13 for the interpolation, with our own scripts for the force constants and sums", "known_error": "In our tests on crystals that r²SCAN makes magnetic metals, the highest optical frequency at Γ, without any longitudinal shift, was typically 4% from the measured one and at worst 19% (12 crystals), but it gave a stable ferromagnet (hcp Co) a large imaginary mode in two programs."}, "notes": ["The force constants are from frozen waves at 5 distinct wavevectors, on a superlattice that is at least 9 Å across.", "Its magnetic state has less symmetry than its space group, as has any distortion that comes with it, which can split modes, and where it makes two kinds of one named point, the softer is listed.", "The electrons are smeared by 0.15 eV, which weakens any anomaly that comes from the Fermi surface.", "On a superlattice under 10 Å across the displacements may be off by 5% or more, since it has few of the long waves on which they rest.", "The sums over the modes are given whether or not the crystal survives to each temperature, and leave out anharmonicity, thermal expansion, the electrons' part and the spins' part.", "The forces are those of its calculated ferrimagnetic order at 0 K.", "The k-points can move a metal's low modes far: in our tests a denser mesh raised one by half in one metal, and made a large imaginary one real in another.", "An instability that the Fermi surface causes between the calculated wavevectors could be missed, as could a weak one to a uniform strain.", "The Debye temperature is that of a Debye spectrum with the same mean frequency, and can lie far from the usual one, which rests on the sound waves.", "The dispersion's lines are in the reciprocal axes of the conventional cell, and run from Γ up to the wave that doubles the primitive cell. A point with * is interpolated, which is least sure for the lowest branches, and can make a real mode imaginary. On a superlattice under 10 Å across, a low mode with * can be off by half or more, as one was in our test of HfVGe. The moments make some equivalent directions unlike. Each line is only one of those, and its indices don't say which.", "Wavevectors q are in the reciprocal axes of the conventional cell. After ≡ comes the shortest equivalent one.", "The vibrations are calculated without spin–orbit coupling, which can shift them with such heavy atoms.", "The remaining notes are on the crystal's structure and ground state.", "A partly filled 5f shell has several states in r²SCAN, and a calculation can end in one that is up to 0.1 eV per atom above the lowest, with another gap and another ranking of the magnetic orders. In our tests, r²SCAN's volumes for metals with moments on uranium ran from 4% too small to 7% too large.", "DFT can miss strong correlation in the 5f bands of uranium, so the real states at the Fermi level may be quite different.", "r²SCAN can give a metal moments that are too large, or that the real one lacks, and can choose the wrong order."], "caution": "The crystal's structure or ground state is in some doubt; see the notes after the results.", "values": {"has_imaginary_modes": false, "highest_frequency_cm-1": 402, "optical_frequencies_at_gamma_cm-1": [98, 122, 126, 147, 180, 183, 190, 194, 197, 203, 205, 215, 226, 228, 236, 241, 244, 246, 255, 260, 268, 273, 274, 278, 310, 317, 319, 323, 324, 343, 345, 356, 358, 362, 376, 384], "frequencies_at_zone_boundary_cm-1": {"q = (1/2, 1/2, 0)": [71, 88, 90, 103, 127, 135, 142, 153, 176, 184, 186, 190, 194, 200, 228, 230, 234, 236, 237, 243, 244, 244, 259, 267, 274, 277, 282, 303, 319, 322, 324, 331, 348, 350, 352, 353, 353, 374, 384], "q = (0, 0, 1) ≡ (1, 0, 0)": [78, 92, 92, 104, 110, 111, 151, 180, 181, 192, 195, 199, 200, 210, 214, 222, 224, 229, 243, 250, 251, 258, 260, 264, 266, 284, 292, 299, 301, 318, 334, 334, 337, 351, 351, 353, 354, 355, 402], "q = (1/2, 0, 1/2)": [85, 86, 99, 136, 154, 158, 158, 177, 189, 190, 194, 209, 209, 215, 220, 224, 232, 235, 249, 254, 254, 262, 263, 272, 274, 279, 279, 292, 308, 314, 320, 321, 324, 333, 339, 343, 360, 371, 386]}, "dispersion_cm-1": {"(ζ, 0, 0)": {"ζ = 0": [0, 0, 0, 98, 122, 126, 147, 180, 183, 190, 194, 197, 203, 205, 215, 226, 228, 236, 241, 244, 246, 255, 260, 268, 273, 274, 278, 310, 317, 319, 323, 324, 343, 345, 356, 358, 362, 376, 384], "ζ = 1/2*": [60, 63, 87, 116, 119, 126, 143, 165, 180, 184, 191, 192, 200, 207, 217, 223, 232, 239, 241, 241, 251, 255, 259, 264, 271, 274, 279, 310, 318, 320, 326, 327, 343, 350, 352, 356, 357, 367, 391], "ζ = 1": [78, 92, 92, 104, 110, 111, 151, 180, 181, 192, 195, 199, 200, 210, 214, 222, 224, 229, 243, 250, 251, 258, 260, 264, 266, 284, 292, 299, 301, 318, 334, 334, 337, 351, 351, 353, 354, 355, 402]}, "(ζ, ζ, 0)": {"ζ = 0": [0, 0, 0, 98, 122, 126, 147, 180, 183, 190, 194, 197, 203, 205, 215, 226, 228, 236, 241, 244, 246, 255, 260, 268, 273, 274, 278, 310, 317, 319, 323, 324, 343, 345, 356, 358, 362, 376, 384], "ζ = 1/4*": [46, 55, 76, 102, 123, 129, 138, 170, 181, 184, 191, 197, 201, 202, 224, 228, 231, 232, 242, 243, 244, 251, 260, 266, 270, 273, 279, 310, 318, 320, 324, 327, 345, 348, 355, 356, 364, 372, 382], "ζ = 1/2": [74, 77, 100, 112, 129, 130, 134, 153, 183, 187, 188, 190, 193, 198, 230, 232, 234, 238, 239, 241, 245, 245, 252, 256, 276, 278, 280, 308, 319, 323, 325, 332, 348, 350, 353, 354, 366, 366, 381]}, "(0, 0, ζ)": {"ζ = 0": [0, 0, 0, 98, 122, 126, 147, 180, 183, 190, 194, 197, 203, 205, 215, 226, 228, 236, 241, 244, 246, 255, 260, 268, 273, 274, 278, 310, 317, 319, 323, 324, 343, 345, 356, 358, 362, 376, 384], "ζ = 1/2*": [83, 86, 95, 127, 142, 154, 170, 181, 185, 195, 197, 209, 211, 212, 225, 225, 231, 233, 249, 254, 258, 260, 263, 264, 269, 280, 289, 301, 308, 308, 311, 328, 329, 336, 338, 342, 360, 370, 386], "ζ = 1": [78, 92, 92, 104, 110, 111, 151, 180, 181, 192, 195, 199, 200, 210, 214, 222, 224, 229, 243, 250, 251, 258, 260, 264, 266, 284, 292, 299, 301, 318, 334, 334, 337, 351, 351, 353, 354, 355, 402]}}, "density_of_states": {"bin_width_cm-1": 25, "percent_of_modes": [0, 0, 1, 6, 2, 4, 6, 10, 10, 12, 12, 6, 9, 11, 7, 3, 0]}, "mean_frequency_cm-1": 243, "mean_frequency_by_element_cm-1": {"U": 98, "Fe": 214, "Al": 276}, "debye_temperature_of_the_mean_frequency_K": 467, "widest_gap_cm-1": 0, "zero_point_energy_meV_per_atom": 45.2, "vibrational_free_energy_meV_per_atom": {"50 K": 45, "100 K": 43, "200 K": 32, "298 K": 11, "600 K": -93, "1000 K": -289}, "vibrational_entropy_J_per_K_mol_atoms": {"50 K": 1.1, "100 K": 5.5, "200 K": 16.0, "298 K": 24.3, "600 K": 40.6, "1000 K": 53.1}, "isochoric_heat_capacity_J_per_K_mol_atoms": {"50 K": 3.0, "100 K": 10.6, "200 K": 19.2, "298 K": 22.1, "600 K": 24.2, "1000 K": 24.7}, "isochoric_specific_heat_at_298_K_J_per_g_K": 0.423, "mean_on_site_force_constant_N_per_m": {"U": 161, "Fe": 163, "Al": 129}, "rms_displacement_along_one_axis_at_298_K_Å": {"U": 0.065, "Fe": 0.065, "Al": 0.075}, "rms_displacement_along_one_axis_at_0_K_Å": {"U": 0.028, "Fe": 0.039, "Al": 0.05}, "rms_displacement_by_axis_at_298_K_Å": {"U": {"c": 0.065, "perpendicular to c": 0.065}, "Fe": {"c": 0.063, "perpendicular to c": 0.066}, "Al": {"c": 0.077, "perpendicular to c": 0.073}}}, "structure": {"cell": {"a": 8.767, "c": 4.975}, "sites": [["U", "2a", 0, 0, 0], ["Fe", "8f", 0.25, 0.25, 0.25], ["Al", "8i", 0.3443, 0, 0], ["Al", "8j", 0.278, 0.5, 0]], "relaxed_in": "r²SCAN", "starting_structure": "a calculated one from the Materials Project"}, "ground_state": {"method": "r²SCAN", "program": "dft", "energy_above_hull_meV_per_atom": 0, "magnetic_order": "ferrimagnetic", "kind_of_order_is_decided_in_this_method": false}, "notes_on_the_results": {"notes": ["The zone's boundary is listed only where a wave doubles the cell. The softest mode there has 53% of its kinetic energy on U, 25% on Al and 22% on Fe, and moves the atoms mostly along c.", "The spectrum has no gap wider than 6 cm⁻¹.", "The remaining notes are on the crystal's structure and ground state.", "The ground state's moments on uranium are the spins alone, without the orbital moments that spin–orbit coupling brings. The real moments on uranium, and their order, may be quite different, and in many such metals they vanish.", "The magnetic order is undecided, since most of the net moment is that of U spins, alone or in chains or layers, on which the other spins' couplings largely cancel, and no order was obtained that differs only in that these alternate.", "In its magnetic order, a distortion strains the crystal by up to 0.9% and shifts atoms by up to 0.02 Å, which is averaged out in the structure that is given."]}, "run_times": {"this_property": ["r²SCAN single point, 60 runs (spin-polarised): from 56 s (13 atoms, 256 k-points) to 16 min (26 atoms, 128 k-points) on 16 vCPUs, summing to 7.4 h.", "r²SCAN single point, with its SCF unconverged (26 atoms, 128 k-points, spin-polarised): 22 min on 16 vCPUs (Intel Xeon).", "phonopy, phonon spectrum and thermal properties from given force constants (13 atoms): 2 s on 4 vCPUs (AMD EPYC).", "phonopy, phonon density of states from given force constants (13 atoms): 1 s on 4 vCPUs (AMD EPYC).", "phonopy, phonon dispersion from given force constants (13 atoms): 1 s on 4 vCPUs (AMD EPYC).", "Together these used 124 vCPU-hours."]}}